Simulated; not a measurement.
{"formula": "C26H26Br2CuN6O2S2", "space_group": "P-1", "property": "electric field gradients and quadrupole couplings", "method": {"name": "r²SCAN+rVV10", "program": "dft", "known_error": "In our tests on 74 crystals, none a known magnet or with a U, 83 quadrupole couplings lay typically 10% from the measured ones, but small ones can be far off, and in four salts with nearly degenerate d orbitals Fe's Mössbauer splittings were mostly 1.6 to 3 times too large."}, "notes": ["The gradients are for atoms at rest. Vzz is the tensor's principal value of largest size. A coupling is the size of eQVzz/h, for the isotope's tabulated quadrupole moment Q (Stone, IAEA, INDC(NDS)-0833, 2021). A site's number counts its element's sites in the structure's order.", "The gradients are those of the magnetic state, whose order, uneven filling of the orbitals or slight distortion can give a site a gradient or an asymmetry that the structure's symmetry forbids. Where it makes a site's atoms differ, the largest is given. An NQR line leaves out the hyperfine field of that order, which would split it.", "Our tests had no ²H, and no ¹⁴N in a molecule. Where water or a CH₃, NH₃ or NH₄ group turns, a measured coupling is an average, and can be far smaller.", "The remaining notes are on the crystal's structure and ground state.", "r²SCAN binds monovalent Cu in oxides too weakly against divalent Cu and the metal, by about 0.1 eV for each Cu atom in our test against measurement. So it makes Cu₂O unstable against CuO and Cu, though the real one is stable. r²SCAN binds monovalent Cu in halides too weakly against divalent Cu and the metal, by 0.3 to 0.5 eV for each Cu atom in our tests against measurement. So it makes the real CuCl, CuBr and CuI unstable, and halides with less Cu too stable.", "Without a U, the gap in r²SCAN+rVV10 of a compound with moments on an open d shell can be several times too narrow.", "r²SCAN+rVV10 can choose the wrong magnetic order, or give one to a crystal that really has none."], "caution": "Some of these results are doubtful; see the notes after them.", "structure": {"cell": {"a": 7.768, "b": 8.13, "c": 12.315, "alpha": 104.65, "beta": 92.53, "gamma": 117.33}, "sites": [["N", "2i", 0.0428, 0.8207, 0.0669], ["N", "2i", 0.2966, 0.8317, 0.9647], ["N", "2i", 0.3645, 0.8883, 0.7961], ["H", "2i", 0.0727, 0.1313, 0.3835], ["H", "2i", 0.1405, 0.4203, 0.7448], ["H", "2i", 0.1359, 0.4967, 0.2168], ["H", "2i", 0.1571, 0.6171, 0.4114], ["H", "2i", 0.1868, 0.2156, 0.8477], ["H", "2i", 0.1917, 0.9185, 0.3849], ["H", "2i", 0.2411, 0.377, 0.3935], ["H", "2i", 0.2368, 0.6021, 0.6048], ["H", "2i", 0.3128, 0.1987, 0.3477], ["H", "2i", 0.336, 0.6203, 0.0772], ["H", "2i", 0.4019, 0.2052, 0.7464], ["H", "2i", 0.4006, 0.7861, 0.9543], ["H", "2i", 0.4499, 0.8238, 0.8029], ["Cu", "1a", 0, 0, 0], ["C", "2i", 0.0434, 0.3674, 0.8029], ["C", "2i", 0.0709, 0.2528, 0.8596], ["C", "2i", 0.1086, 0.5891, 0.1766], ["C", "2i", 0.1839, 0.7725, 0.0446], ["C", "2i", 0.2093, 0.7454, 0.4849], ["C", "2i", 0.2226, 0.6586, 0.0994], ["C", "2i", 0.2287, 0.916, 0.4698], ["C", "2i", 0.2275, 0.2431, 0.4043], ["C", "2i", 0.2499, 0.8847, 0.8759], ["C", "2i", 0.2536, 0.7359, 0.5927], ["C", "2i", 0.2961, 0.0824, 0.5639], ["C", "2i", 0.3197, 0.9019, 0.6865], ["C", "2i", 0.344, 0.0753, 0.6731], ["O", "2i", 0.1141, 0.925, 0.8674], ["S", "2i", 0.3294, 0.3051, 0.5521], ["Br", "2i", 0.3923, 0.3181, 0.1194]], "relaxed_in": "r²SCAN+rVV10", "starting_structure": "a measured one from the Crystallography Open Database"}, "values": {"sites": {"N1": {"Vzz_1e21_V_per_m2": -4.81, "asymmetry": 0.46, "isotope": "14N", "quadrupole_coupling_size_MHz": 2.38, "highest_NQR_line_MHz": 2.06}, "N2": {"Vzz_1e21_V_per_m2": -7.63, "asymmetry": 0.48, "isotope": "14N", "quadrupole_coupling_size_MHz": 3.77, "highest_NQR_line_MHz": 3.28}, "N3": {"Vzz_1e21_V_per_m2": -8.42, "asymmetry": 0.35, "isotope": "14N", "quadrupole_coupling_size_MHz": 4.16, "highest_NQR_line_MHz": 3.48}, "H1": {"Vzz_1e21_V_per_m2": 2.77, "asymmetry": 0.02, "isotope": "2H", "quadrupole_coupling_size_MHz": 0.191, "highest_NQR_line_MHz": 0.144}, "H2": {"Vzz_1e21_V_per_m2": 2.86, "asymmetry": 0.07, "isotope": "2H", "quadrupole_coupling_size_MHz": 0.197, "highest_NQR_line_MHz": 0.152}, "H3": {"Vzz_1e21_V_per_m2": 2.8, "asymmetry": 0.03, "isotope": "2H", "quadrupole_coupling_size_MHz": 0.193, "highest_NQR_line_MHz": 0.146}, "H4": {"Vzz_1e21_V_per_m2": 2.93, "asymmetry": 0.06, "isotope": "2H", "quadrupole_coupling_size_MHz": 0.203, "highest_NQR_line_MHz": 0.155}, "H5": {"Vzz_1e21_V_per_m2": 2.88, "asymmetry": 0.09, "isotope": "2H", "quadrupole_coupling_size_MHz": 0.199, "highest_NQR_line_MHz": 0.154}, "H6": {"Vzz_1e21_V_per_m2": 2.92, "asymmetry": 0.09, "isotope": "2H", "quadrupole_coupling_size_MHz": 0.202, "highest_NQR_line_MHz": 0.156}, "H7": {"Vzz_1e21_V_per_m2": 2.86, "asymmetry": 0.05, "isotope": "2H", "quadrupole_coupling_size_MHz": 0.198, "highest_NQR_line_MHz": 0.151}, "H8": {"Vzz_1e21_V_per_m2": 2.85, "asymmetry": 0.08, "isotope": "2H", "quadrupole_coupling_size_MHz": 0.197, "highest_NQR_line_MHz": 0.152}, "H9": {"Vzz_1e21_V_per_m2": 2.8, "asymmetry": 0.02, "isotope": "2H", "quadrupole_coupling_size_MHz": 0.194, "highest_NQR_line_MHz": 0.146}, "H10": {"Vzz_1e21_V_per_m2": 2.73, "asymmetry": 0.07, "isotope": "2H", "quadrupole_coupling_size_MHz": 0.189, "highest_NQR_line_MHz": 0.145}, "H11": {"Vzz_1e21_V_per_m2": 2.83, "asymmetry": 0.07, "isotope": "2H", "quadrupole_coupling_size_MHz": 0.196, "highest_NQR_line_MHz": 0.15}, "H12": {"Vzz_1e21_V_per_m2": 2.69, "asymmetry": 0.26, "isotope": "2H", "quadrupole_coupling_size_MHz": 0.186, "highest_NQR_line_MHz": 0.152}, "H13": {"Vzz_1e21_V_per_m2": 2.89, "asymmetry": 0.24, "isotope": "2H", "quadrupole_coupling_size_MHz": 0.2, "highest_NQR_line_MHz": 0.162}, "Cu": {"Vzz_1e21_V_per_m2": -12.9, "asymmetry": 0.24, "Vzz_axis": "at 88° to its shortest bond (to O)", "isotope": "63Cu", "quadrupole_coupling_size_MHz": 68.6, "highest_NQR_line_MHz": 34.6}, "C1": {"Vzz_1e21_V_per_m2": 2.53, "asymmetry": 0.02}, "C2": {"Vzz_1e21_V_per_m2": -3.26, "asymmetry": 0.92}, "C3": {"Vzz_1e21_V_per_m2": 3.91, "asymmetry": 0.04}, "C4": {"Vzz_1e21_V_per_m2": -2.36, "asymmetry": 0.42}, "C5": {"Vzz_1e21_V_per_m2": 3.03, "asymmetry": 0.16}, "C6": {"Vzz_1e21_V_per_m2": 2.35, "asymmetry": 0.5}, "C7": {"Vzz_1e21_V_per_m2": 2.32, "asymmetry": 0.24}, "C8": {"Vzz_1e21_V_per_m2": 2.69, "asymmetry": 0.09}, "C9": {"Vzz_1e21_V_per_m2": 2.29, "asymmetry": 0.35}, "C10": {"Vzz_1e21_V_per_m2": 2.24, "asymmetry": 0.29}, "C11": {"Vzz_1e21_V_per_m2": -2.49, "asymmetry": 0.61}, "C12": {"Vzz_1e21_V_per_m2": -2.95, "asymmetry": 0.27}, "C13": {"Vzz_1e21_V_per_m2": 1.95, "asymmetry": 0.02}, "O": {"Vzz_1e21_V_per_m2": 11.3, "asymmetry": 0.83, "isotope": "17O", "quadrupole_coupling_size_MHz": 7.02, "highest_NQR_line_MHz": 1.91}, "S": {"Vzz_1e21_V_per_m2": -23.1, "asymmetry": 0.78, "isotope": "33S", "quadrupole_coupling_size_MHz": 38.8, "highest_NQR_line_MHz": 21.3}, "Br": {"Vzz_1e21_V_per_m2": -4.01, "asymmetry": 0.6, "isotope": "79Br", "quadrupole_coupling_size_MHz": 29.9, "highest_NQR_line_MHz": 15.8}}}, "ground_state": {"method": "r²SCAN+rVV10", "program": "dft", "energy_above_hull_meV_per_atom": 194, "magnetic_order": "ferromagnetic", "kind_of_order_is_decided_in_this_method": false}, "notes_on_the_results": {"notes": ["By Löwdin's projections, Cu's d orbitals hold 9.30 electrons, and dxy + dx²−y² − (dxz + dyz)/2 − dz² is −0.59, with z along the axis of Vzz. These counts move charge from anions to cations, so they compare only between sites with like neighbours, and to about 0.03 electron. A positive imbalance makes Vzz more positive, but uneven p orbitals, which aren't counted, often outweigh it.", "Where the asymmetry is near 1, Vzz's sign and axis say little.", "The remaining notes are on the crystal's structure and ground state.", "The magnetic order is undecided, since the lowest states are too close to rank with confidence. The spins lie 7.8 Å or more apart and hardly couple, so they would be paramagnetic at all but the lowest temperatures."]}, "run_times": {"this_property": ["r²SCAN+rVV10 single point with electric field gradients (65 atoms, 80 k-points, spin-polarised): 2.8 min on 16 vCPUs (Intel Xeon).", "r²SCAN+rVV10 single point (65 atoms, 80 k-points, spin-polarised): 3.3 min on 16 vCPUs (Intel Xeon).", "Together these used 97 vCPU-minutes."]}}